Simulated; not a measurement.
{"material": "arsenene on GaSe", "family": "stacked monolayers of unlike semiconductors", "design": {"first": "GaSe", "second": "arsenene"}, "what": "The band offsets of one monolayer on another. The barrier for an electron is the second sheet's conduction edge less the first's, and for a hole the first's valence edge less the second's. Where a sheet's two faces are of different elements, the one named last faces the other sheet. A polar sheet's free structure may be given either way up. No sheet's stability was tested. Structures are Cartesian, in Å.", "method": "Each free sheet is relaxed in r²SCAN+rVV10 within its structure type, after a rough relaxation in PBEsol. Its band edges against the vacuum are HSE06's, with r²SCAN's shift by spin–orbit coupling. A slightly strained common cell, relaxed in r²SCAN+rVV10, adds the dipole that joining makes. It stands for a twisted or incommensurate stack, on which the spacing and binding depend. The sheets' mixing of states and screening of each other are left out, as are excitons, and an alloy is one ordered cell. All is in VASP, without spin polarisation.", "check_against_measurements": {"summary": "No barrier for electrons was scored against a measurement in this family. Five between dichalcogenides of Mo, W or Pt were missed by 0.07 eV on average (Baranowski 2017, Li 2021, Catanzaro 2023, Zhao 2024, Zhang 2025). The one that was found for another sheet, from MoS₂ into BN, is converted from two measurements for holes that disagree (Xing 2020, Huberich 2026), and the calculation is 1.3 eV under their mean. The barrier for holes failed its check, mostly through doubtful measurements that it missed by up to 2.8 eV, as from WSe₂ into SnS₂ (Zribi 2019). It was 0.4 to 0.5 eV too small into BN from three dichalcogenides (Ulstrup 2019, Sushko 2020, Magorrian 2022), and 0.4 too large from MoSe₂ into PbI₂ (Xiao 2020). From WS₂ into GaS it is 0.97 eV, against 0.58 for stoichiometric GaS and 0.92 for a sulphur-poor film (Lu 2021). The least change below is a guess from those misses. No binding energy was checked.", "properties": {"barrier for electrons": {"bar": "unchecked", "least_change_taken_as_resolved": "0.6 eV"}}, "failed": {"barrier for holes": "an error in a change of 1.12 eV, against a bar of 0.35 and 1.07 for predicting no change, mostly through three doubtful measurements among nine"}}, "caution": "Some of these results are doubtful; see the notes after them.", "first": {"name": "GaSe", "formula": "GaSe", "structure_type": "like GaSe, with pairs of bonded cations", "edges_against_the_facing_vacuum_eV": {"r2SCAN": {"valence": -6.069, "conduction": -3.491}, "HSE06": {"valence": -6.356, "conduction": -3.353}, "HSE06_with_spin_orbit_shift": {"valence": -6.333, "conduction": -3.35}}, "edges_in_this_cell's_zone": ["0.28 Å⁻¹ from Γ", "Γ"], "gap_eV": 2.983, "least_direct_gap_eV": 3.05, "vacuum_rise_from_far_to_facing_side_eV": 0.0, "before_relaxing": {"symbols": ["Se", "Ga", "Ga", "Se"], "cell": [[3.7268, 0.0, 0.0], [-1.8634, 3.227503, 0.0], [0.0, 0.0, 18.655148]], "positions": [[0.0, 2.151669, 7.0], [0.0, 0.0, 8.107574], [0.0, 0.0, 10.547574], [0.0, 2.151669, 11.655148]]}, "relaxed": {"symbols": ["Se", "Ga", "Ga", "Se"], "cell": [[3.751026, 0.0, 0.0], [-1.875513, 3.248484, 0.0], [0.0, 0.0, 18.760122]], "positions": [[-0.0, 2.165656, 7.0], [-0.0, 0.0, 8.164081], [-0.0, 0.0, 10.596041], [-0.0, 2.165656, 11.760122]]}}, "second": {"name": "arsenene", "formula": "As", "structure_type": "a buckled honeycomb", "edges_against_the_facing_vacuum_eV": {"r2SCAN": {"valence": -5.662, "conduction": -3.724}, "HSE06": {"valence": -5.839, "conduction": -3.596}, "HSE06_with_spin_orbit_shift": {"valence": -5.713, "conduction": -3.596}}, "edges_in_this_cell's_zone": ["Γ", "0.68 Å⁻¹ from Γ"], "gap_eV": 2.117, "least_direct_gap_eV": 2.726, "vacuum_rise_from_far_to_facing_side_eV": 0.0, "before_relaxing": {"symbols": ["As", "As"], "cell": [[3.5224, 0.0, 0.0], [-1.7612, 3.050488, 0.0], [0.0, 0.0, 15.236379]], "positions": [[0.0, 0.0, 7.0], [0.0, 2.033659, 8.236379]]}, "relaxed": {"symbols": ["As", "As"], "cell": [[3.564019, 0.0, 0.0], [-1.78201, 3.086531, 0.0], [0.0, 0.0, 15.377451]], "positions": [[0.0, 0.0, 7.0], [0.0, 2.057687, 8.377451]]}}, "alignment": "type I, with both carriers lowest in arsenene", "barriers_from_first_into_second_eV": {"electron": -0.197, "hole": -0.67}, "stack": {"principal_strains": [[-0.0055, -0.0055], [0.0056, 0.0056]], "spacing_A": 3.667, "rigid_binding_meV_per_A2": 11.54, "rise_of_second_sheet_by_the_dipole_eV": 0.05, "before_relaxing": {"symbols": ["Se", "Ga", "Ga", "Se", "Se", "Ga", "Ga", "Se", "Se", "Ga", "Ga", "Se", "Se", "Ga", "Ga", "Se", "Se", "Ga", "Ga", "Se", "Se", "Ga", "Ga", "Se", "Se", "Ga", "Ga", "Se", "Se", "Ga", "Ga", "Se", "Se", "Ga", "Ga", "Se", "Se", "Ga", "Ga", "Se", "Se", "Ga", "Ga", "Se", "Se", "Ga", "Ga", "Se", "As", "As", "As", "As", "As", "As", "As", "As", "As", "As", "As", "As", "As", "As", "As", "As", "As", "As", "As", "As", "As", "As", "As", "As", "As", "As"], "cell": [[12.922294, 0.0, 0.0], [-6.461147, 11.191035, 0.0], [0.0, 0.0, 23.467573]], "positions": [[-1.076858, 9.325863, 7.0], [-3.230573, 9.325863, 8.164081], [-3.230573, 9.325863, 10.596041], [-1.076858, 9.325863, 11.760122], [-1.076858, 5.595518, 7.0], [-3.230573, 5.595518, 8.164081], [-3.230573, 5.595518, 10.596041], [-1.076858, 5.595518, 11.760122], [2.153716, 7.46069, 7.0], [0.0, 7.46069, 8.164081], [0.0, 7.46069, 10.596041], [2.153716, 7.46069, 11.760122], [5.384289, 9.325863, 7.0], [3.230573, 9.325863, 8.164081], [3.230573, 9.325863, 10.596041], [5.384289, 9.325863, 11.760122], [2.153716, 3.730345, 7.0], [0.0, 3.730345, 8.164081], [0.0, 3.730345, 10.596041], [2.153716, 3.730345, 11.760122], [5.384289, 5.595518, 7.0], [3.230573, 5.595518, 8.164081], [3.230573, 5.595518, 10.596041], [5.384289, 5.595518, 11.760122], [-4.307431, 7.46069, 7.0], [6.461147, 7.46069, 8.164081], [6.461147, 7.46069, 10.596041], [-4.307431, 7.46069, 11.760122], [2.153716, 0.0, 7.0], [0.0, 0.0, 8.164081], [0.0, 0.0, 10.596041], [2.153716, 0.0, 11.760122], [5.384289, 1.865173, 7.0], [3.230573, 1.865173, 8.164081], [3.230573, 1.865173, 10.596041], [5.384289, 1.865173, 11.760122], [8.614863, 3.730345, 7.0], [6.461147, 3.730345, 8.164081], [6.461147, 3.730345, 10.596041], [8.614863, 3.730345, 11.760122], [8.614863, 0.0, 7.0], [6.461147, 0.0, 8.164081], [6.461147, 0.0, 10.596041], [8.614863, 0.0, 11.760122], [-1.076858, 1.865173, 7.0], [9.69172, 1.865173, 8.164081], [9.69172, 1.865173, 10.596041], [-1.076858, 1.865173, 11.760122], [10.747237, 2.752547, 16.467573], [9.256203, 1.317799, 15.090122], [8.262181, 5.335093, 16.467573], [6.771147, 3.900346, 15.090122], [7.268158, 1.891698, 16.467573], [5.777124, 0.45695, 15.090122], [5.777124, 7.91764, 16.467573], [4.28609, 6.482892, 15.090122], [4.783102, 4.474244, 16.467573], [3.292068, 3.039497, 15.090122], [3.789079, 1.030849, 16.467573], [-4.163102, 10.787137, 15.090122], [3.292068, 10.500186, 16.467573], [1.801034, 9.065439, 15.090122], [2.298045, 7.056791, 16.467573], [0.807011, 5.622043, 15.090122], [1.304023, 3.613395, 16.467573], [-0.187011, 2.178648, 15.090122], [0.31, 0.17, 16.467573], [5.280113, 9.926288, 15.090122], [-0.187011, 9.639338, 16.467573], [-1.678045, 8.20459, 15.090122], [-1.181034, 6.195942, 16.467573], [10.250226, 4.761194, 15.090122], [-3.66609, 8.778489, 16.467573], [7.76517, 7.343741, 15.090122]]}, "relaxed": {"symbols": ["Se", "Ga", "Ga", "Se", "Se", "Ga", "Ga", "Se", "Se", "Ga", "Ga", "Se", "Se", "Ga", "Ga", "Se", "Se", "Ga", "Ga", "Se", "Se", "Ga", "Ga", "Se", "Se", "Ga", "Ga", "Se", "Se", "Ga", "Ga", "Se", "Se", "Ga", "Ga", "Se", "Se", "Ga", "Ga", "Se", "Se", "Ga", "Ga", "Se", "Se", "Ga", "Ga", "Se", "As", "As", "As", "As", "As", "As", "As", "As", "As", "As", "As", "As", "As", "As", "As", "As", "As", "As", "As", "As", "As", "As", "As", "As", "As", "As"], "cell": [[12.922294, 0.0, 0.0], [-6.461147, 11.191035, 0.0], [0.0, 0.0, 23.823212]], "positions": [[-1.076267, 9.326206, 7.001039], [-3.230202, 9.326179, 8.172037], [-3.228441, 9.325549, 10.601277], [-1.074444, 9.330515, 11.776363], [-1.076769, 5.595833, 7.001079], [-3.231012, 5.594607, 8.175264], [-3.228922, 5.594021, 10.605561], [-1.077446, 5.597051, 11.780054], [2.153799, 7.460119, 7.001301], [-5.9e-05, 7.460888, 8.173012], [0.000598, 7.460209, 10.605578], [2.154986, 7.45836, 11.780166], [5.384163, 9.325384, 7.001057], [3.230299, 9.325832, 8.172537], [3.228212, 9.3247, 10.603313], [5.385974, 9.321123, 11.768185], [2.153394, 3.730815, 7.001052], [-0.000686, 3.73018, 8.172678], [-0.000293, 3.731903, 10.604077], [2.149682, 3.731259, 11.7774], [5.383849, 5.595229, 7.000675], [3.231092, 5.594856, 8.175401], [3.23009, 5.596055, 10.606685], [5.387062, 5.592841, 11.777368], [-4.306913, 7.460495, 7.000968], [6.461608, 7.459742, 8.17214], [6.461483, 7.458598, 10.601387], [-4.302368, 7.461938, 11.771318], [2.153409, 0.000257, 7.001176], [-0.000746, -0.000148, 8.174342], [-0.00138, 0.00057, 10.602637], [2.151943, 0.003854, 11.765927], [5.384339, 1.865183, 7.000255], [3.230985, 1.865742, 8.172318], [3.231393, 1.867985, 10.602073], [5.383751, 1.868224, 11.777666], [8.614909, 3.730573, 7.0], [6.461515, 3.730026, 8.172977], [6.461664, 3.730455, 10.603456], [8.614846, 3.729692, 11.779213], [8.614754, -0.00025, 7.00048], [6.461222, 0.000986, 8.17536], [6.461079, 0.000271, 10.605565], [8.61414, -0.002241, 11.777696], [-1.077252, 1.865403, 7.000855], [9.690701, 1.865141, 8.172703], [9.690032, 1.865058, 10.602892], [-1.082438, 1.862982, 11.772493], [10.74888, 2.754081, 16.81457], [9.259566, 1.32118, 15.439195], [8.261668, 5.332301, 16.814356], [6.768908, 3.900535, 15.438015], [7.268407, 1.891451, 16.811344], [5.777242, 0.451895, 15.440141], [5.773588, 7.918172, 16.819342], [4.282004, 6.486247, 15.440888], [4.783092, 4.475588, 16.814239], [3.294692, 3.037464, 15.441378], [3.792175, 1.02974, 16.818429], [-4.162126, 10.783054, 15.452707], [3.288609, 10.50319, 16.817263], [1.800595, 9.066664, 15.43896], [2.296072, 7.058735, 16.814402], [0.807899, 5.622736, 15.437394], [1.307446, 3.616858, 16.816915], [-0.180252, 2.180801, 15.445732], [0.310777, 0.172383, 16.823212], [5.279213, 9.931842, 15.450247], [-0.187119, 9.636441, 16.814807], [-1.679463, 8.199598, 15.441469], [-1.180365, 6.193904, 16.814848], [-2.671646, 4.761603, 15.438243], [-3.665511, 8.773764, 16.820186], [7.75987, 7.343006, 15.446771]]}}, "notes_on_the_results": {"warnings": ["One barrier is too near zero for this method to settle the type of alignment."]}, "run_times": ["r²SCAN+rVV10 relaxation of a free sheet in VASP, on 9×9 k-points, 2 runs (2 to 4 atoms): 162 to 320 s each on 16 vCPUs (AMD EPYC).", "r²SCAN and HSE06 bands of a free sheet in VASP, on 12×12 k-points (4 atoms): 232 s on 16 vCPUs (AMD EPYC).", "r²SCAN bands of a free sheet with spin–orbit coupling in VASP, on 24×24 k-points (4 atoms): 278 s on 16 vCPUs (AMD EPYC).", "r²SCAN and HSE06 bands of a free sheet in VASP, on 18×18 k-points (2 atoms): 73 s on 16 vCPUs (AMD EPYC).", "r²SCAN bands of a free sheet with spin–orbit coupling in VASP, on 36×36 k-points (2 atoms): 79 s on 16 vCPUs (AMD EPYC).", "r²SCAN+rVV10 search for the stack's spacing in VASP, on 2×2 k-points (74 atoms): 2,377 s on 60 vCPUs (AMD EPYC).", "r²SCAN+rVV10 relaxation of the stack in VASP, on 2×2 k-points (74 atoms): 1,243 s on 60 vCPUs (AMD EPYC).", "r²SCAN+rVV10 energy and dipole of the stack in VASP, on 2×2 k-points (74 atoms): 734 s on 60 vCPUs (AMD EPYC).", "r²SCAN+rVV10 energy and dipole of the stack's lower sheet in VASP, on 2×2 k-points (48 atoms): 613 s on 60 vCPUs (AMD EPYC).", "r²SCAN+rVV10 energy and dipole of the stack's upper sheet in VASP, on 2×2 k-points (26 atoms): 210 s on 60 vCPUs (AMD EPYC)."]}